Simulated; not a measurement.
{"reaction": "TiCl3(hmds) → TiCl3 + hmds", "what": "Loss of hmds from (bis(trimethylsilyl)amido)trichlorotitanium as a radical, in the gas", "ligands": {"hmds": "bis(trimethylsilyl)amido"}, "about": "Each species is calculated as one uncharged molecule in vacuum, in its lowest form found, whatever its form in a real solid, liquid or vapour. Molecules are chosen to fill series, and some have never been made.", "series": ["Loss of hmds from MCl3(hmds) as a radical, in the gas", "Loss of X from TiCl3X as a radical, in the gas", "Loss of hmds from Ti(hmds)Z3 as a radical, in the gas"], "method": {"program": "The DFT code, in Gaussian basis sets, with all electrons and scalar relativity (X2C).", "structures": "Shapes, conformers and spins were searched with the learned potential OrbMol-v2. The lowest few of each spin were then relaxed in PBE0-D3(BJ), which also gave the harmonic vibrations. That used x2c-TZVPPall on C and H, and the energies' basis on other atoms.", "energies": "Single points on those structures, each with a search for lower electronic states, in x2c-TZVPPall (quadruple zeta from K on) with added diffuse functions, and with no counterpoise correction. Open shells are unrestricted, and so is a singlet where that lowers it. Each species has the spin that is lowest in ωB97M-V, which is the main method. ωB97M(2) is a double hybrid. Its second-order term can fail badly for a partly filled d shell, above all in the first row.", "CCSD(T)": "On restricted Hartree–Fock orbitals, in x2c-TZVPPall, plus MP2's change on going to x2c-QZVPPall with added diffuse functions. Hf to Hg instead have cc-pwCVTZ-PP and cc-pwCVQZ-PP, with core potentials. The valence is correlated, with any shells just under it, and the rest is frozen. It isn't extrapolated to a complete basis.", "thermal_terms": "An ideal gas at 1 bar, of rigid rotors with PBE0-D3(BJ)'s unscaled harmonic vibrations. The entropy of modes under about 100 cm⁻¹ is damped by Grimme's formula. Only one conformer counts, so entropies and free energies of floppy molecules are rough. All the methods share these terms, and the spin–orbit shift.", "charges_and_bond_orders": "Intrinsic charges and spin populations come from the DFT code's own form of intrinsic atomic orbitals, and bond orders are Wiberg–Mayer indices in similar orbitals.", "spin_orbit_coupling": "Only degenerate radicals' first-order lowering is counted, from their PBE0 orbitals, or for a free atom from the DFT code's built-in PBE atom."}, "check_against_measurements": "This reaction counts as unchecked, as the check had too few cases like it. On 30 measured transition metals' bond enthalpies (nearly all to F, Cl or methyl, and none of them to Zr or Hf), ωB97M-V is off by a mean of 18 kJ/mol (4.8%), and passes the marks that were set beforehand.", "check_of_the_search": "Of 139 random reactions that were searched again, with 2.5 times the effort and other random starts, 0 of 263 species and 2 of 32 saddles came out over 4 kJ/mol lower. The largest fall in a barrier was 41 kJ/mol (13%). The reaction enthalpies moved by a mean of 0.1 kJ/mol (0.04%). That leaves out 1 whose repeat hadn't ended.", "doubts": ["Some of these results are doubtful; see the notes after them."], "products_less_reactants": {"enthalpy_at_298_K_kJ_per_mol": {"ωB97M-V": 345.4, "PBE0-D3(BJ)": 355.3, "r²SCAN-D4": 366.9, "ωB97M(2)": 380.3, "CCSD(T)": 385.7}, "agreement": "The 5 values agree on its sign. They span 40 kJ/mol, or 12% of ωB97M-V's.", "its_parts_kJ_per_mol": {"ωB97M-V electronic energy": 355.7, "spin–orbit shift": 0.0, "PBE0-D3(BJ) zero-point energy": -12.6, "heating to 298 K": 2.3}, "PBE0-D3(BJ)_entropy_at_298_K_J_per_mol_K": 216, "ωB97M-V_Gibbs_energy_at_1_bar_kJ_per_mol": {"298 K": 281, "500 K": 237, "700 K": 193}, "D3(BJ)_dispersion's_part_of_PBE0's_value_kJ_per_mol": 41.0}, "the_broken_bond_in_PBE0-D3(BJ)": {"ligand": "hmds", "distances_Å": {"Ti–N": 1.827}, "bond_order": 1.21, "relaxed_force_constant_N_per_m": 351, "ligand's_intrinsic_charge_e": -0.14, "ligand's_Bader_charge_e": -0.34, "electronic_energy_to_part_the_unrelaxed_fragments_kJ_per_mol": 419, "their_relaxation_afterwards_kJ_per_mol": {"the rest": -33, "the ligand": -20}}, "ceilings_on_the_rate": {"method": "A rough ceiling, as no path was searched: the equilibrium constant, times the rate at which the two products would rejoin if every collision of hard spheres 5 Å across did so, and at most kT/h. A barrier to rejoining, a change of spin or the need to line up makes the real rate lower, perhaps by powers of ten. It's the forward rate alone, in the high-pressure limit, so a small molecule at a reactor's pressure can be far slower, and a surface far faster. The rates aren't checked against measurements, and an error of 10 kJ/mol changes one 8-fold at 300 °C. The methods share their entropies, whose error can be tenfold too, and isn't in the spread.", "200 °C": {"log10_of_the_rate_per_s": {"ωB97M-V": -17.1, "PBE0-D3(BJ)": -18.2, "r²SCAN-D4": -19.5, "ωB97M(2)": -21.0, "CCSD(T)": -21.6}, "spread_across_methods_in_powers_of_ten": 4.4, "in_ωB97M-V": {"set_by": "the products' parting", "ΔH_kJ_per_mol": 344, "log10_of_the_prefactor_of_exp(−ΔH/RT)_per_s": 20.8}}, "300 °C": {"log10_of_the_rate_per_s": {"ωB97M-V": -10.5, "PBE0-D3(BJ)": -11.4, "r²SCAN-D4": -12.5, "ωB97M(2)": -13.7, "CCSD(T)": -14.2}, "spread_across_methods_in_powers_of_ten": 3.7, "in_ωB97M-V": {"set_by": "the products' parting", "ΔH_kJ_per_mol": 342, "log10_of_the_prefactor_of_exp(−ΔH/RT)_per_s": 20.7}}, "400 °C": {"log10_of_the_rate_per_s": {"ωB97M-V": -5.9, "PBE0-D3(BJ)": -6.7, "r²SCAN-D4": -7.6, "ωB97M(2)": -8.6, "CCSD(T)": -9.0}, "spread_across_methods_in_powers_of_ten": 3.1, "in_ωB97M-V": {"set_by": "the products' parting", "ΔH_kJ_per_mol": 341, "log10_of_the_prefactor_of_exp(−ΔH/RT)_per_s": 20.6}}}, "species": [{"species": "TiCl3(hmds)", "name": "(bis(trimethylsilyl)amido)trichlorotitanium", "formula": "C6H18Cl3NSi2Ti", "spin": "singlet", "starts_relaxed": {"by the learned potential": 32, "by DFT, until clearly higher": 1}, "in_PBE0-D3(BJ)": {"bonds_to_the_centre": [{"ligand": "Cl", "count": 2, "distances_Å": {"Ti–Cl": 2.205}, "bond_order": 0.94, "relaxed_force_constant_N_per_m": 226, "ligand's_intrinsic_charge_e": -0.38}, {"ligand": "Cl", "count": 1, "distances_Å": {"Ti–Cl": 2.193}, "bond_order": 1.0, "relaxed_force_constant_N_per_m": 234, "ligand's_intrinsic_charge_e": -0.34}, {"ligand": "hmds", "count": 1, "distances_Å": {"Ti–N": 1.827}, "bond_order": 1.21, "relaxed_force_constant_N_per_m": 351, "ligand's_intrinsic_charge_e": -0.14}], "angles_degrees": {"Cl–Ti–Cl": [106, 107, 113], "Cl–Ti–N": [109, 111]}, "centre's_charge_e": {"intrinsic": 1.24, "Bader": 2.08}, "dipole_moment_D": 4.15, "highest_filled_level_eV": -7.81, "orbital_gap_eV": 5.05, "zero_point_energy_kJ_per_mol": 614.9, "entropy_at_298_K_J_per_mol_K": 646, "strongest_harmonic_infrared_bands_[cm⁻¹,km/mol]": [[847, 168], [860, 343], [874, 375], [908, 506], [1277, 142]], "atoms_Å": "Ti 0.000 0.000 0.000; Cl 1.511 -1.423 -0.745; Cl -0.374 1.404 -1.643; Cl -1.926 -0.961 0.462; C -0.560 3.565 1.151; Si 1.017 2.619 1.461; C 2.343 2.949 0.190; C 1.662 3.223 3.113; N 0.666 0.864 1.466; Si 1.179 -0.171 2.828; C 0.544 -1.921 2.645; C 0.460 0.454 4.437; C 3.046 -0.220 2.839; H -0.363 4.636 1.244; H -1.310 3.299 1.900; H -0.983 3.383 0.164; H 2.033 2.670 -0.817; H 2.600 4.011 0.184; H 3.247 2.386 0.435; H 1.986 4.255 2.951; H 0.886 3.240 3.877; H 2.520 2.670 3.496; H 0.828 -2.424 1.722; H 0.996 -2.482 3.470; H -0.538 -1.980 2.757; H 1.013 1.284 4.871; H -0.579 0.763 4.302; H 0.467 -0.368 5.157; H 3.406 -0.672 1.912; H 3.402 -0.831 3.672; H 3.497 0.768 2.930"}}, {"species": "TiCl3", "name": "titanium trichloride", "formula": "Cl3Ti", "spin": "doublet", "⟨S²⟩_in_ωB97M-V": 0.753, "starts_relaxed": {"by the learned potential": 16, "by DFT, until clearly higher": 5}, "in_PBE0-D3(BJ)": {"bonds_to_the_centre": [{"ligand": "Cl", "count": 3, "distances_Å": {"Ti–Cl": 2.19}, "bond_order": 0.99, "relaxed_force_constant_N_per_m": 248, "ligand's_intrinsic_charge_e": -0.4}], "angles_degrees": {"Cl–Ti–Cl": [120]}, "centre's_charge_e": {"intrinsic": 1.18, "Bader": 1.81}, "centre's_intrinsic_spin_population": 1.08, "dipole_moment_D": 0.0, "highest_filled_level_eV": -7.67, "orbital_gap_eV": 4.49, "zero_point_energy_kJ_per_mol": 9.9, "entropy_at_298_K_J_per_mol_K": 333, "strongest_harmonic_infrared_bands_[cm⁻¹,km/mol]": [[503, 340]], "atoms_Å": "Ti 0.000 0.000 0.000; Cl 0.498 -2.129 0.122; Cl -1.982 0.623 -0.694; Cl 1.484 1.506 0.572"}}, {"species": "hmds", "name": "bis(trimethylsilyl)aminyl radical", "formula": "C6H18NSi2", "smiles": "C[Si](C)(C)[N][Si](C)(C)C", "spin": "doublet", "⟨S²⟩_in_ωB97M-V": 0.754}], "notes_on_the_results": {"doubts": ["ωB97M-V's reaction energy is 40 kJ/mol below CCSD(T)'s 396 (both electronic), so the main value is unsure."]}, "run_times": ["search over shapes, conformers and spins, with the learned potential OrbMol-v2, 3 runs (4 to 31 atoms): 17 to 296 s each on 4 vCPUs (AMD EPYC, Intel Xeon).", "PBE0-D3(BJ) relaxations and vibrations, in the DFT code (31 atoms): 467 s on 16 vCPUs (AMD EPYC).", "single points in four functionals, with PBE0's charges and bond orders, in the DFT code (31 atoms): 293 s on 16 vCPUs (AMD EPYC).", "PBE0-D3(BJ) relaxations and vibrations, in the DFT code (4 atoms): 280 s on 4 vCPUs (AMD EPYC).", "single points in four functionals, with PBE0's charges and bond orders, in the DFT code (4 atoms): 59 s on 4 vCPUs (AMD EPYC).", "PBE0-D3(BJ) relaxations and vibrations, in the DFT code (27 atoms): 251 s on 8 vCPUs (AMD EPYC).", "single points in four functionals, with PBE0's charges and bond orders, in the DFT code (27 atoms): 218 s on 8 vCPUs (AMD EPYC).", "CCSD(T) in a triple-zeta basis, and MP2 in a quadruple-zeta one, in the DFT code, 2 runs (27 to 31 atoms): 68 to 80 s each on one H200.", "CCSD(T) in a triple-zeta basis, and MP2 in a quadruple-zeta one, in the DFT code (4 atoms): 104 s on 8 vCPUs (AMD EPYC).", "PBE0-D3(BJ) single points of the two unrelaxed fragments, in the DFT code (27 atoms): 20 s on 8 vCPUs (AMD EPYC)."]}